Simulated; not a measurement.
{"series": "Responses to fields and strains: HfO2 with 1 Sr on cation sites and 1 anion vacancy, in a cell of 32 formula units, as a (001) film", "what_changes": "the strain", "about": "These values are gathered from the members' own records, and the series may have further members that aren't given here. A pair of members is compared in the methods that have both. The methods disagree on it if two put it in opposite orders, each by more than any stated margin, and it's otherwise too close to tell if one is within that margin. Signs are counted likewise. A percentage is null where the mean size is within the margin. Agreement between methods doesn't show that they're right.", "quantities": [{"quantity": "the polar phase's static permittivity normal to the film", "methods_and_checks": ["DFT, for one domain at 0 K, from structures that the learned potential PET-MAD proposed. Each functional has its own relaxations. Against measurements, the static permittivity of stress-free cells in r²SCAN+rVV10 had errors of −31 to +145% (8 values) in HfO2 and its alloys and −11 to +27% (6 values) in ZrO2 and its alloys."], "members": [{"member": "-3%", "r²SCAN+rVV10": 21.3, "r²SCAN": 21.6, "PBEsol": 22.1, "LDA": 21.2}, {"member": "-2%", "r²SCAN+rVV10": 21.2, "r²SCAN": 21.6, "PBEsol": 22.1, "LDA": 21.1}, {"member": "-1%", "r²SCAN+rVV10": 21.4, "r²SCAN": 22.0, "PBEsol": 22.4, "LDA": 21.2}, {"member": "0%", "r²SCAN+rVV10": 22.0, "r²SCAN": 22.7, "PBEsol": 22.9, "LDA": 21.6}, {"member": "1%", "r²SCAN+rVV10": 22.8, "r²SCAN": 23.9, "PBEsol": 23.9, "LDA": 22.3}, {"member": "2%", "r²SCAN+rVV10": 24.3, "r²SCAN": 26.0, "PBEsol": 25.6, "LDA": 23.3}, {"member": "3%", "r²SCAN+rVV10": 27.2, "PBEsol": 29.2, "LDA": 25.2}], "agreement": {"margin": 0.3, "all methods": {"on_each_member's_sign": {"agree": 7, "disagree": 0}, "on_each_pair's_order": {"agree": 18, "disagree": 0, "too_close_to_tell": 3}}, "PBEsol against r²SCAN+rVV10": {"on_each_member's_sign": {"agree": 7, "disagree": 0}, "on_each_pair's_order": {"agree": 18, "disagree": 0, "too_close_to_tell": 3}, "mean_difference": 1.14, "mean_absolute_difference_as_percent_of_the_mean_size": 5.0, "mean_absolute_difference_in_changes_between_members_as_percent_of_their_mean_size": 18.1}, "LDA against r²SCAN+rVV10": {"on_each_member's_sign": {"agree": 7, "disagree": 0}, "on_each_pair's_order": {"agree": 18, "disagree": 0, "too_close_to_tell": 3}, "mean_difference": -0.614, "mean_absolute_difference_as_percent_of_the_mean_size": 2.7, "mean_absolute_difference_in_changes_between_members_as_percent_of_their_mean_size": 30.7}, "r²SCAN against r²SCAN+rVV10": {"on_each_member's_sign": {"agree": 6, "disagree": 0}, "on_each_pair's_order": {"agree": 12, "disagree": 0, "too_close_to_tell": 3}, "mean_difference": 0.8, "mean_absolute_difference_as_percent_of_the_mean_size": 3.6, "mean_absolute_difference_in_changes_between_members_as_percent_of_their_mean_size": 44.7}}}, {"quantity": "the polar phase's e33, in C/m²", "methods_and_checks": ["DFT, for one domain at 0 K, from structures that the learned potential PET-MAD proposed. Each functional has its own relaxations. Signs are for an axis along the polarisation, as counted from the fluorite structure. This quantity wasn't checked against measurements in HfO2 or ZrO2."], "members": [{"member": "-3%", "r²SCAN+rVV10": -0.62, "r²SCAN": -0.41, "PBEsol": -0.53, "LDA": -0.77}, {"member": "-2%", "r²SCAN+rVV10": -0.89, "r²SCAN": -0.69, "PBEsol": -0.8, "LDA": -1.01}, {"member": "-1%", "r²SCAN+rVV10": -1.13, "r²SCAN": -0.97, "PBEsol": -1.05, "LDA": -1.24}, {"member": "0%", "r²SCAN+rVV10": -1.39, "r²SCAN": -1.27, "PBEsol": -1.32, "LDA": -1.46}, {"member": "1%", "r²SCAN+rVV10": -1.68, "r²SCAN": -1.63, "PBEsol": -1.61, "LDA": -1.71}, {"member": "2%", "r²SCAN+rVV10": -2.06, "r²SCAN": -2.19, "PBEsol": -2.01, "LDA": -2.0}, {"member": "3%", "r²SCAN+rVV10": -2.78, "PBEsol": -2.83, "LDA": -2.41}], "agreement": {"margin": 0.015, "all methods": {"on_each_member's_sign": {"agree": 7, "disagree": 0}, "on_each_pair's_order": {"agree": 21, "disagree": 0}}, "PBEsol against r²SCAN+rVV10": {"on_each_member's_sign": {"agree": 7, "disagree": 0}, "on_each_pair's_order": {"agree": 21, "disagree": 0}, "mean_difference": 0.0571, "mean_absolute_difference_as_percent_of_the_mean_size": 4.7, "mean_absolute_difference_in_changes_between_members_as_percent_of_their_mean_size": 5.4}, "LDA against r²SCAN+rVV10": {"on_each_member's_sign": {"agree": 7, "disagree": 0}, "on_each_pair's_order": {"agree": 21, "disagree": 0}, "mean_difference": -0.00714, "mean_absolute_difference_as_percent_of_the_mean_size": 8.6, "mean_absolute_difference_in_changes_between_members_as_percent_of_their_mean_size": 21.3}, "r²SCAN against r²SCAN+rVV10": {"on_each_member's_sign": {"agree": 6, "disagree": 0}, "on_each_pair's_order": {"agree": 15, "disagree": 0}, "mean_difference": 0.102, "mean_absolute_difference_as_percent_of_the_mean_size": 11.2, "mean_absolute_difference_in_changes_between_members_as_percent_of_their_mean_size": 22.3}}}, {"quantity": "the polar phase's d33 with its plane clamped, in pm/V", "methods_and_checks": ["DFT, for one domain at 0 K, from structures that the learned potential PET-MAD proposed. Each functional has its own relaxations. Signs are for an axis along the polarisation, as counted from the fluorite structure. This quantity wasn't checked against measurements in HfO2 or ZrO2."], "members": [{"member": "-3%", "r²SCAN+rVV10": -1.45, "r²SCAN": -0.96, "PBEsol": -1.3, "LDA": -1.8}, {"member": "-2%", "r²SCAN+rVV10": -2.14, "r²SCAN": -1.67, "PBEsol": -2.01, "LDA": -2.44}, {"member": "-1%", "r²SCAN+rVV10": -2.83, "r²SCAN": -2.4, "PBEsol": -2.74, "LDA": -3.09}, {"member": "0%", "r²SCAN+rVV10": -3.59, "r²SCAN": -3.25, "PBEsol": -3.55, "LDA": -3.82}, {"member": "1%", "r²SCAN+rVV10": -4.54, "r²SCAN": -4.4, "PBEsol": -4.55, "LDA": -4.66}, {"member": "2%", "r²SCAN+rVV10": -5.92, "r²SCAN": -6.55, "PBEsol": -6.06, "LDA": -5.75}, {"member": "3%", "note": "Its own record lists a doubt. The polar phase's softest strain has a modulus of 36 GPa in r²SCAN+rVV10, 26 GPa in PBEsol and 55 GPa in LDA, so the constants d that involve it are uncertain.", "r²SCAN+rVV10": -9.91, "PBEsol": -12.01, "LDA": -7.56}], "agreement": {"margin": 0.05, "all methods": {"on_each_member's_sign": {"agree": 7, "disagree": 0}, "on_each_pair's_order": {"agree": 21, "disagree": 0}}, "PBEsol against r²SCAN+rVV10": {"on_each_member's_sign": {"agree": 7, "disagree": 0}, "on_each_pair's_order": {"agree": 21, "disagree": 0}, "mean_difference": -0.263, "mean_absolute_difference_as_percent_of_the_mean_size": 8.8, "mean_absolute_difference_in_changes_between_members_as_percent_of_their_mean_size": 21.3}, "LDA against r²SCAN+rVV10": {"on_each_member's_sign": {"agree": 7, "disagree": 0}, "on_each_pair's_order": {"agree": 21, "disagree": 0}, "mean_difference": 0.18, "mean_absolute_difference_as_percent_of_the_mean_size": 12.4, "mean_absolute_difference_in_changes_between_members_as_percent_of_their_mean_size": 26.5}, "r²SCAN against r²SCAN+rVV10": {"on_each_member's_sign": {"agree": 6, "disagree": 0}, "on_each_pair's_order": {"agree": 15, "disagree": 0}, "mean_difference": 0.207, "mean_absolute_difference_as_percent_of_the_mean_size": 12.2, "mean_absolute_difference_in_changes_between_members_as_percent_of_their_mean_size": 22.0}}}, {"quantity": "the monoclinic phase's static permittivity normal to the film, with its long axis (when stress-free) along the film's normal and its twofold axis in the film's plane", "methods_and_checks": ["DFT, for one domain at 0 K, from structures that the learned potential PET-MAD proposed. Each functional has its own relaxations. Against measurements, the static permittivity of stress-free cells in r²SCAN+rVV10 had errors of −31 to +145% (8 values) in HfO2 and its alloys and −11 to +27% (6 values) in ZrO2 and its alloys."], "members": [{"member": "-3%", "r²SCAN+rVV10": 14.7, "r²SCAN": 14.9, "PBEsol": 15.2, "LDA": 14.6}, {"member": "-2%", "r²SCAN+rVV10": 14.6, "r²SCAN": 14.9, "PBEsol": 15.2, "LDA": 14.5}, {"member": "-1%", "r²SCAN+rVV10": 14.7, "r²SCAN": 15.0, "PBEsol": 15.3, "LDA": 14.6}, {"member": "0%", "r²SCAN+rVV10": 14.9, "r²SCAN": 15.3, "PBEsol": 15.6, "LDA": 14.7}, {"member": "1%", "r²SCAN+rVV10": 15.2, "r²SCAN": 15.8, "PBEsol": 16.0, "LDA": 15.0}], "agreement": {"margin": 0.2, "all methods": {"on_each_member's_sign": {"agree": 5, "disagree": 0}, "on_each_pair's_order": {"agree": 4, "disagree": 0, "too_close_to_tell": 6}}, "r²SCAN against r²SCAN+rVV10": {"on_each_member's_sign": {"agree": 5, "disagree": 0}, "on_each_pair's_order": {"agree": 5, "disagree": 0, "too_close_to_tell": 5}, "mean_difference": 0.36, "mean_absolute_difference_as_percent_of_the_mean_size": 2.4, "mean_absolute_difference_in_changes_between_members_as_percent_of_their_mean_size": 64.3}, "PBEsol against r²SCAN+rVV10": {"on_each_member's_sign": {"agree": 5, "disagree": 0}, "on_each_pair's_order": {"agree": 5, "disagree": 0, "too_close_to_tell": 5}, "mean_difference": 0.64, "mean_absolute_difference_as_percent_of_the_mean_size": 4.3, "mean_absolute_difference_in_changes_between_members_as_percent_of_their_mean_size": 50.0}, "LDA against r²SCAN+rVV10": {"on_each_member's_sign": {"agree": 5, "disagree": 0}, "on_each_pair's_order": {"agree": 4, "disagree": 0, "too_close_to_tell": 6}, "mean_difference": -0.14, "mean_absolute_difference_as_percent_of_the_mean_size": 0.9, "mean_absolute_difference_in_changes_between_members_as_percent_of_their_mean_size": 21.4}}}, {"quantity": "the monoclinic phase's static permittivity normal to the film, with its long axis (when stress-free) in the film's plane and its twofold axis in the film's plane", "methods_and_checks": ["DFT, for one domain at 0 K, from structures that the learned potential PET-MAD proposed. Each functional has its own relaxations. Against measurements, the static permittivity of stress-free cells in r²SCAN+rVV10 had errors of −31 to +145% (8 values) in HfO2 and its alloys and −11 to +27% (6 values) in ZrO2 and its alloys."], "members": [{"member": "2%", "r²SCAN+rVV10": 19.6, "r²SCAN": 20.0, "PBEsol": 20.7, "LDA": 19.8}, {"member": "3%", "r²SCAN+rVV10": 19.5, "r²SCAN": 19.9, "PBEsol": 20.6, "LDA": 19.7}], "agreement": {"margin": 0.2, "all methods": {"on_each_member's_sign": {"agree": 2, "disagree": 0}, "on_each_pair's_order": {"agree": 0, "disagree": 0, "too_close_to_tell": 1}}, "r²SCAN against r²SCAN+rVV10": {"on_each_member's_sign": {"agree": 2, "disagree": 0}, "on_each_pair's_order": {"agree": 0, "disagree": 0, "too_close_to_tell": 1}, "mean_difference": 0.4, "mean_absolute_difference_as_percent_of_the_mean_size": 2.0, "mean_absolute_difference_in_changes_between_members_as_percent_of_their_mean_size": null}, "PBEsol against r²SCAN+rVV10": {"on_each_member's_sign": {"agree": 2, "disagree": 0}, "on_each_pair's_order": {"agree": 0, "disagree": 0, "too_close_to_tell": 1}, "mean_difference": 1.1, "mean_absolute_difference_as_percent_of_the_mean_size": 5.6, "mean_absolute_difference_in_changes_between_members_as_percent_of_their_mean_size": null}, "LDA against r²SCAN+rVV10": {"on_each_member's_sign": {"agree": 2, "disagree": 0}, "on_each_pair's_order": {"agree": 0, "disagree": 0, "too_close_to_tell": 1}, "mean_difference": 0.2, "mean_absolute_difference_as_percent_of_the_mean_size": 1.0, "mean_absolute_difference_in_changes_between_members_as_percent_of_their_mean_size": null}}}]}